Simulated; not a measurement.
{"formula": "KCeGaS4", "space_group": "P2_1/m", "property": "relaxed structure and formation energy", "method": {"name": "r²SCAN+rVV10", "program": "dft", "known_error": "On compounds with a large volume per atom in our tests, it missed measured formation enthalpies by 0.06 eV per atom and volumes by 1.7% on average. Its competing phases and elements may have used any of our builds. Put on one zero, their energies agreed within 0.13 meV per atom in nine of ten, but about one magnetic run in fifty ended in another state."}, "notes": ["A learned potential took the relaxation's first steps, and DFT finished it. No distortion of lower symmetry was looked for, except any that an order of spins or orbitals brings, so the crystal may be unstable against one.", "The hull is built from a list of measured and predicted phases of these elements, in the same method. Most of those were relaxed by a learned potential and then loosely by DFT, which in a few left the potential's cell as it was.", "A label such as S1 counts that element's sites, in the structure's order.", "The formation energy is relative to bcc K, fcc Ce, α-Ga and orthorhombic S₈.", "Our list of phases has no other structure of this formula, so none was compared.", "r²SCAN leaves the 4f electron of trivalent Ce at the Fermi level, which can make an insulator a metal. A partly filled 4f shell has several states in r²SCAN, and a calculation can end in one that is up to 0.1 eV per atom above the lowest."], "caution": "Some of these results are doubtful; see the notes after them.", "structure": {"cell": {"a": 6.483, "b": 6.508, "c": 8.616, "beta": 108.32}, "sites": [["K", "2e", 0.2468, 0.25, 0.4427], ["Ce", "2e", 0.2648, 0.25, 0.9429], ["Ga", "2e", 0.7257, 0.25, 0.8231], ["S", "2e", 0.9273, 0.25, 0.657], ["S", "2e", 0.9439, 0.25, 0.0855], ["S", "4f", 0.485, 0.5115, 0.7882]], "relaxed_in": "r²SCAN+rVV10", "before_relaxation": {"source": "a calculated one from the Alexandria database", "space_group": "P2_1/m", "cell": {"a": 6.552, "b": 6.604, "c": 8.849, "beta": 107.86}, "sites": [["K", "2e", 0.239, 0.25, 0.4411], ["Ce", "2e", 0.2677, 0.25, 0.945], ["Ga", "2e", 0.7301, 0.25, 0.8291], ["S", "2e", 0.9344, 0.25, 0.6667], ["S", "2e", 0.949, 0.25, 0.0846], ["S", "4f", 0.4892, 0.5102, 0.7944]]}}, "values": {"formation_energy_eV_per_atom": -1.525, "energy_above_hull_meV_per_atom": 79, "cohesive_energy_eV_per_atom": 4.47, "band_gap_eV": 0.48, "gap_is_direct": true, "least_direct_gap_eV": 0.48, "density_g_per_cm3": 3.63, "volume_Å3_per_atom": 24.65, "magnetic_order": "none", "dimensions_of_bonding": 3, "is_polar": false, "nearest_neighbours_Å": {"Ga–S": 2.22, "Ce–S": 2.73, "K–S": 3.09}, "neighbours": {"K": "8 S at 3.09 to 3.46 Å", "Ce": "8 S (6 at 2.73 to 2.84 and 2 at 3.50 Å) and 2 Ga at 3.32 and 3.45 Å [1 more S at 4.18 Å]", "Ga": "4 S (1 at 2.22 and 3 at 2.26 Å) and 1 Ce at 3.32 Å [GaS₄ tetrahedron, angles 97 to 116°]", "S1": "1 Ga at 2.22 Å, 1 Ce at 2.73 Å and 3 K (1 at 3.18 and 2 at 3.46 Å)", "S2": "1 Ga at 2.26 Å, 3 Ce (1 at 2.73 and 2 at 3.50 Å) and 1 K at 3.09 Å", "S3": "1 Ga at 2.26 Å, 2 Ce at 2.81 and 2.84 Å and 2 K at 3.35 and 3.40 Å"}, "shortest_distances_of_other_pairs_Å": {"K–Ga": 3.74}, "lowest_mixture_of_other_formulas": [{"formula": "KGaS2", "space_group": "C2/c", "share_of_atoms": 0.451, "formation_energy_eV_per_atom": -1.251, "structure_is_from": "the Materials Project"}, {"formula": "Ce3S5", "space_group": "Pnma", "share_of_atoms": 0.241, "formation_energy_eV_per_atom": -2.321, "structure_is_by_analogy": true}, {"formula": "KCe2S6", "space_group": "Immm", "share_of_atoms": 0.203, "formation_energy_eV_per_atom": -1.72, "structure_is_by_analogy": true}, {"formula": "KCeGa4S8", "space_group": "Fddd", "share_of_atoms": 0.105, "formation_energy_eV_per_atom": -1.252, "structure_is_by_analogy": true}], "energy_above_that_mixture_meV_per_atom": 79}, "notes_on_the_results": {"notes": ["With a gap as narrow as this crystal's, r²SCAN+rVV10 can put the wrong valley lowest, as it does in Ge.", "Through its 8 S, Ce shares edges with 4 Ce and 4 Ga, and corners with 2 Ce. Through its 4 S, Ga shares edges with 4 Ce. That count leaves out K.", "No moments survive from a start with parallel spins.", "The band gap is direct, at Γ.", "In r²SCAN+rVV10, a gap as narrow as this crystal's is often half the real one, or less.", "Its Ce comes out tetravalent, with no moment, which is doubtful in a compound without N, O, F or Cl: in our tests Ce was trivalent in all 30 such compounds that had a gap and a measured structure, though most of their formulas ask for that. So the real crystal, if it exists, may have moments on Ce, and then a narrower gap or none, whatever the method's usual error."]}, "run_times": {"relaxation_and_ground_state": ["The learned potential PET-MAD, first guess at the structure, which DFT may not use (14 atoms): 9 s on 4 vCPUs (AMD EPYC).", "r²SCAN+rVV10 single point (14 atoms, 24 k-points, spin-polarised): 20 s on 4 vCPUs (Intel Xeon).", "r²SCAN+rVV10 single point, 2 runs (14 atoms): 5 s (120 k-points) and 12 s (128 k-points) on 16 vCPUs.", "r²SCAN+rVV10 relaxation (14 atoms, 60 k-points, 6 steps): 7 s on 16 vCPUs (AMD EPYC).", "r²SCAN+rVV10 single point with band energies, 2 runs (14 atoms, 72 k-points): 10 s (bands at 20 k-points) and 17 s (bands at 129 k-points) on 16 vCPUs (Intel Xeon).", "Together these used 16 vCPU-minutes."]}}